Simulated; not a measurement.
{"formula": "SrAg2O4", "space_group": "I4_1/a", "property": "band gap under pressure", "method": {"name": "r²SCAN, from cells of slightly less and more volume with the shape and atoms relaxed, at 0 K", "program": "dft", "known_error": "In our tests of r²SCAN on nine mostly stiff crystals without moments, the gap's dE/d ln V was on average 1.0 eV from the measured one and its dE/dP 7 meV per GPa, though a soft crystal's error per GPa can be many times that."}, "notes": ["The remaining notes are on the crystal's structure and ground state.", "In our tests on oxides and fluorides of Cu or Ag that is beyond divalent, the gap in r²SCAN was typically 45 to 65% narrower than HSE06's, which may itself be too wide."], "structure": {"origin_choice": 2, "cell": {"a": 6.143, "c": 10.2}, "sites": [["Ag", "8c", 0, 0, 0], ["Sr", "4b", 0, 0.25, 0.625], ["O", "16f", 0.1436, 0.0315, 0.8248]], "relaxed_in": "r²SCAN", "starting_structure": "a calculated one from the Open Quantum Materials Database"}, "values": {"gap_slope_with_pressure_meV_per_GPa": 12.2, "gap_slope_with_log_volume_eV": -1.2, "least_direct_gap_slope_with_log_volume_eV": -1.72, "hydrostatic_bulk_modulus_GPa": 98.8}, "ground_state": {"method": "r²SCAN", "program": "dft", "energy_above_hull_meV_per_atom": 0, "band_gap_eV": 1.32, "magnetic_order": "none"}, "notes_on_the_results": {"notes": ["With 2% less and more volume (steps of 0.02 in ln V), and the shape and atoms relaxed, the pressure changes by +2.06 and −1.89 GPa, which is a bulk modulus of 98.8 GPa. Each 1% of volume changes a by 0.45% and c by 0.11%.", "The r²SCAN gap changes by +24 meV when squeezed and by −25 meV when stretched, so dE/d ln V is −1.20 eV and dE/dP is 12.2 meV per GPa.", "The least direct gap changes by +35 meV when squeezed and by −34 meV when stretched, so its dE/d ln V is −1.72 eV and its dE/dP is 17.4 meV per GPa."]}, "run_times": {"this_property": ["r²SCAN relaxation in a fixed cell, 5 runs (14 atoms, 200 k-points): from 7 s (1 step) to 13 s (3 steps) on 16 vCPUs (AMD EPYC), summing to 50 s.", "r²SCAN single point with band energies, 3 runs (14 atoms, 4×4×4 k-mesh, bands at 46 k-points): 14 to 16 s each on 4 vCPUs (AMD EPYC), summing to 44 s.", "Together these used 16 vCPU-minutes."]}}